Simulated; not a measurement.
{"formula": "Zn12InGa7", "space_group": "R-3m", "property": "plasma frequency and Fermi velocity", "method": {"name": "r²SCAN", "program": "The DFT code and BoltzTraP2 26.3.1", "known_error": "In our tests on 28 metals, its plasma frequencies missed the measured ones by 13% in the median and were mostly too high, most of all in the magnets Fe and FeSn, at 1.7 and 2.6 times the measured."}, "notes": ["BoltzTraP2 interpolated the bands from 3861 irreducible k-points. The sums over the Fermi surface are at 300 K, without spin–orbit coupling. The plasma frequency is Drude's, unscreened. All electrons are taken to have one mean free path λ, which isn't calculated. Correlations that make electrons heavier are left out."], "values": {"plasma_frequency_eV": 5.95, "rms_fermi_velocity_1e5_m_per_s": 8.88, "resistivity_times_mean_free_path_1e-16_ohm_m2": 13.2, "lowest_plasma_frequency_eV": 5.63, "highest_plasma_frequency_eV": 6.1, "resistivity_times_mean_free_path_along_best_axis_1e-16_ohm_m2": 12.6, "resistivity_times_mean_free_path_along_worst_axis_1e-16_ohm_m2": 14.6}, "structure": {"cell": {"a": 13.71, "c": 6.283}, "sites": [["Zn", "18f", 0.2628, 0, 0], ["Zn", "18h", 0.1131, 0.8869, 0.2827], ["In", "3a", 0, 0, 0], ["Ga", "3b", 0, 0, 0.5], ["Ga", "18h", 0.1137, 0.8863, 0.6912]], "relaxed_in": "r²SCAN", "starting_structure": "a calculated one from the Alexandria database"}, "ground_state": {"method": "r²SCAN", "program": "dft", "energy_above_hull_meV_per_atom": 139, "magnetic_order": "none"}, "notes_on_the_results": {"notes": ["The plasma frequency is 6.10 eV in the ab plane and 5.63 along c, with a root mean square of 5.95. On their own k-mesh, these sums have 0.29 states per eV and atom at the Fermi level.", "The resistivity times λ is 12.6 × 10⁻¹⁶ Ω m² in the ab plane and 14.6 along c, with a harmonic mean of 13.2."]}, "run_times": {"this_property": ["r²SCAN single point with band energies, 13 runs (20 atoms, 135 k-points): from 23 s (bands at 43 k-points) to 3.2 min (bands at 1,408 k-points) on 16 vCPUs (Intel Xeon), summing to 19 min.", "BoltzTraP2, band interpolation and Boltzmann transport, 5 runs (20 atoms): from 9 s (10 bands, 212 irreducible k-points) to 24 s (10 bands, 1,408 irreducible k-points) on 4 vCPUs (AMD EPYC), summing to 77 s.", "BoltzTraP2, band interpolation and Boltzmann transport (20 atoms, 10 bands, 3,861 irreducible k-points): 71 s on 32 vCPUs (Intel Xeon).", "Together these used 5.7 vCPU-hours."]}}